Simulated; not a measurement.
{"reaction": "Co(MeCp)(cod) + NH3 → Co(NH2)(cod) + MeCpH", "what": "Exchange of MeCp in (1,5-cyclooctadiene)(methylcyclopentadienyl)cobalt with NH3, in the gas", "ligands": {"MeCp": "methylcyclopentadienyl", "cod": "1,5-cyclooctadiene", "NH2": "amido"}, "about": "Each species is calculated as one uncharged molecule in vacuum, in its lowest form found, whatever its form in a real solid, liquid or vapour. Molecules are chosen to fill series, and some have never been made.", "series": ["Exchange of MeCp in M(MeCp)(cod) with NH3, in the gas", "Exchange of X in Co(cod)X with NH3, in the gas"], "method": {"program": "The DFT code, in Gaussian basis sets, with all electrons and scalar relativity (X2C).", "structures": "Shapes, conformers and spins were searched with the learned potential OrbMol-v2. The lowest few of each spin were then relaxed in PBE0-D3(BJ), which also gave the harmonic vibrations. That used x2c-TZVPPall on C and H, and the energies' basis on other atoms.", "energies": "Single points on those structures, each with a search for lower electronic states, in x2c-TZVPPall (quadruple zeta from K on) with added diffuse functions, and with no counterpoise correction. Open shells are unrestricted, and so is a singlet where that lowers it. Each species has the spin that is lowest in ωB97M-V, which is the main method. ωB97M(2) is a double hybrid. Its second-order term can fail badly for a partly filled d shell, above all in the first row.", "CCSD(T)": "On restricted Hartree–Fock orbitals, in x2c-TZVPPall, plus MP2's change on going to x2c-QZVPPall with added diffuse functions. Hf to Hg instead have cc-pwCVTZ-PP and cc-pwCVQZ-PP, with core potentials. The valence is correlated, with any shells just under it, and the rest is frozen. It isn't extrapolated to a complete basis.", "thermal_terms": "An ideal gas at 1 bar, of rigid rotors with PBE0-D3(BJ)'s unscaled harmonic vibrations. The entropy of modes under about 100 cm⁻¹ is damped by Grimme's formula. Only one conformer counts, so entropies and free energies of floppy molecules are rough. All the methods share these terms, and the spin–orbit shift.", "charges_and_bond_orders": "Intrinsic charges and spin populations come from the DFT code's own form of intrinsic atomic orbitals, and bond orders are Wiberg–Mayer indices in similar orbitals.", "spin_orbit_coupling": "Only degenerate radicals' first-order lowering is counted, from their PBE0 orbitals, or for a free atom from the DFT code's built-in PBE atom."}, "check_against_measurements": "This reaction counts as unchecked, as the check had too few cases like it. On 30 measured exchange enthalpies (nearly all the mean, per ligand, of replacing all of a centre's halides, methyls or hydrides with HF or water), ωB97M-V is off by a mean of 5 kJ/mol (11%), and passes the marks that were set beforehand.", "check_of_the_search": "Of 139 random reactions that were searched again, with 2.5 times the effort and other random starts, 0 of 263 species and 2 of 32 saddles came out over 4 kJ/mol lower. The largest fall in a barrier was 41 kJ/mol (13%). The reaction enthalpies moved by a mean of 0.1 kJ/mol (0.04%). That leaves out 1 whose repeat hadn't ended.", "doubts": ["Some of these results are doubtful; see the notes after them."], "products_less_reactants": {"enthalpy_at_298_K_kJ_per_mol": {"ωB97M-V": 163.4, "PBE0-D3(BJ)": 156.2, "r²SCAN-D4": 199.2, "ωB97M(2)": 365.1, "CCSD(T)": 237.0}, "agreement": "The 5 values agree on its sign. They span 209 kJ/mol, or 128% of ωB97M-V's.", "its_parts_kJ_per_mol": {"ωB97M-V electronic energy": 171.4, "spin–orbit shift": 0.0, "PBE0-D3(BJ) zero-point energy": -8.9, "heating to 298 K": 0.9}, "PBE0-D3(BJ)_entropy_at_298_K_J_per_mol_K": 83, "ωB97M-V_Gibbs_energy_at_1_bar_kJ_per_mol": {"298 K": 139, "500 K": 122, "700 K": 105}, "D3(BJ)_dispersion's_part_of_PBE0's_value_kJ_per_mol": 18.7}, "barrier": {"path": "One step, in the reactant's spin, in which one molecule of the co-reactant binds to the centre, and passes a hydrogen to the leaving ligand's donor atom. No other mechanism was searched, and one may be faster. No saddle in the product's spin was searched, nor the crossing to it, so the real rate may be higher or lower by powers of ten. Any complex of the two reactants isn't calculated here. Where a Lewis acid meets a base such as NH3 or H2O, the barrier from their complex can be higher by 100 kJ/mol or more.", "search": "It's the lowest found in 24 tries with the learned potential OrbMol-v2, refined in PBE0-D3(BJ). It was followed downhill to both sides in PBE0-D3(BJ) too.", "check_against_measurements": "This kind of step is unchecked, as the check had no such case. A check on 9 measured activation energies (of β-hydride elimination from alkyls of B, Al and Ga, and of the decay of SiH4, Si2H6 and GeH4) missed its marks, as only 5 gave a saddle in PBE0. With ωB97M-V added for such saddles, 9 of the same cases give one, and ωB97M-V is off by a mean of 10 kJ/mol (6.3%), and most on Si2H6, whose saddle lies under its products. Its changes between like molecules are 83% off, and too few are clear for a verdict.", "notes": ["The saddle is a singlet, and leads to products of that spin or to their complex. Reaching the triplet product needs a change of spin, and a saddle in that spin may lie lower."], "from_the_separate_reactants_to_the_saddle_without_tunnelling": {"enthalpy_at_298_K_kJ_per_mol": {"ωB97M-V": 209.3, "PBE0-D3(BJ)": 194.8, "r²SCAN-D4": 195.1, "ωB97M(2)": 269.3, "CCSD(T)": 227.5}, "agreement": "The 5 values agree on its sign. They span 75 kJ/mol, or 36% of ωB97M-V's.", "its_parts_kJ_per_mol": {"ωB97M-V electronic energy": 220.3, "spin–orbit shift": 0.0, "PBE0-D3(BJ) zero-point energy": -8.8, "heating to 298 K": -2.1}, "PBE0-D3(BJ)_entropy_at_298_K_J_per_mol_K": -137, "ωB97M-V_Gibbs_energy_at_1_bar_kJ_per_mol": {"298 K": 250, "500 K": 279, "700 K": 308}, "D3(BJ)_dispersion's_part_of_PBE0's_value_kJ_per_mol": -9.4}, "saddle_in_PBE0-D3(BJ)": {"imaginary_wavenumber_cm⁻¹": 578, "breaking": [{"bond": "N–H", "length_Å": 1.628, "order": 0.24}, {"bond": "Co–C", "length_Å": 3.401, "order": 0.02}], "forming": [{"bond": "C–H", "length_Å": 1.213, "order": 0.59}, {"bond": "Co–N", "length_Å": 1.88, "order": 0.58}], "moving_hydrogen's_intrinsic_charge_e": 0.26, "centre's_intrinsic_charge_e": 0.78, "atoms_Å": "Co 0.000 0.000 0.000; C -0.726 -3.270 0.592; C -0.815 -3.089 2.047; C -0.144 -3.968 3.038; C -1.472 -1.922 2.283; C -1.927 -1.374 1.026; C -1.562 -2.230 0.017; H -0.653 -4.255 0.143; H -0.279 -3.597 4.055; H 0.931 -4.034 2.841; H -0.535 -4.988 2.994; H -1.617 -1.461 3.251; H -2.581 -0.520 0.933; H -1.793 -2.132 -1.034; C -0.955 1.095 -2.511; C 0.531 1.471 -2.481; C 1.235 0.796 -1.328; C 1.421 1.382 -0.070; C 0.921 2.739 0.338; C -0.545 2.934 -0.051; C -1.272 1.614 -0.023; C -1.489 0.820 -1.133; H -1.543 1.873 -3.014; H -1.083 0.187 -3.104; H 1.001 1.173 -3.421; H 0.655 2.553 -2.412; H 1.918 -0.001 -1.608; H 2.247 1.008 0.527; H 1.549 3.535 -0.084; H 1.020 2.819 1.423; H -1.026 3.631 0.639; H -0.630 3.383 -1.041; H -1.901 1.447 0.847; H -2.307 0.108 -1.095; N 1.221 -1.318 0.555; H 0.320 -2.670 0.450; H 1.399 -1.248 1.554; H 2.138 -1.316 0.121"}}, "rates": {"method": "Transition-state theory for this one path, with no tunnelling or recrossing, for a free precursor molecule in 100 Pa of the co-reactant. It's capped where the step or its reverse would outrun the collisions of hard spheres 5 Å across. Where the two bind by over about 90 kJ/mol, most of the precursor can be held as their complex, and reacts more slowly than this. No saddle in the product's spin was searched, nor the crossing to it, so the real rate may be higher or lower by powers of ten. It's the forward rate alone, in the high-pressure limit, so a small molecule at a reactor's pressure can be far slower, and a surface far faster. The rates aren't checked against measurements, and an error of 10 kJ/mol changes one 8-fold at 300 °C. The methods share their entropies, whose error can be tenfold too, and isn't in the spread.", "200 °C": {"log10_of_the_rate_per_s": {"ωB97M-V": -20.4, "PBE0-D3(BJ)": -18.8, "r²SCAN-D4": -18.9, "ωB97M(2)": -29.3, "CCSD(T)": -22.4}, "spread_across_methods_in_powers_of_ten": 10.4, "in_ωB97M-V": {"set_by": "the saddle", "ΔH_kJ_per_mol": 211, "log10_of_the_prefactor_of_exp(−ΔH/RT)_per_s": 2.8}}, "300 °C": {"log10_of_the_rate_per_s": {"ωB97M-V": -16.4, "PBE0-D3(BJ)": -15.0, "r²SCAN-D4": -15.1, "ωB97M(2)": -22.2, "CCSD(T)": -18.0}, "spread_across_methods_in_powers_of_ten": 7.2, "in_ωB97M-V": {"set_by": "the saddle", "ΔH_kJ_per_mol": 212, "log10_of_the_prefactor_of_exp(−ΔH/RT)_per_s": 2.9}}, "400 °C": {"log10_of_the_rate_per_s": {"ωB97M-V": -13.5, "PBE0-D3(BJ)": -12.4, "r²SCAN-D4": -12.4, "ωB97M(2)": -18.1, "CCSD(T)": -14.9}, "spread_across_methods_in_powers_of_ten": 5.8, "in_ωB97M-V": {"set_by": "the saddle", "ΔH_kJ_per_mol": 213, "log10_of_the_prefactor_of_exp(−ΔH/RT)_per_s": 3.0}}}, "species": [{"species": "Co(MeCp)(cod)", "name": "(1,5-cyclooctadiene)(methylcyclopentadienyl)cobalt", "formula": "C14H19Co", "spin": "singlet", "spins_tried": ["singlet", "triplet"], "starts_relaxed": {"by the learned potential": 98, "by DFT, until clearly higher": 5}, "in_PBE0-D3(BJ)": {"bonds_to_the_centre": [{"ligand": "MeCp", "count": 1, "binds": "by 5 of its 5 possible donor atoms", "distances_Å": {"Co–C": [2.053, 2.082, 2.087, 2.089, 2.092]}, "sum_of_those_bonds'_orders": 1.13, "ligand's_intrinsic_charge_e": -0.41}, {"ligand": "cod", "count": 1, "binds": "by 4 of its 4 possible donor atoms", "distances_Å": {"Co–C": [1.994, 1.995, 2.001, 2.003]}, "sum_of_those_bonds'_orders": 1.91, "ligand's_intrinsic_charge_e": -0.43}], "angles_degrees": {"MeCp–Co–cod": [179]}, "centre's_charge_e": {"intrinsic": 0.84, "Bader": 0.64}, "dipole_moment_D": 0.4, "highest_filled_level_eV": -5.42, "orbital_gap_eV": 5.16, "zero_point_energy_kJ_per_mol": 777.5, "entropy_at_298_K_J_per_mol_K": 473, "strongest_harmonic_infrared_bands_[cm⁻¹,km/mol]": [[834, 50], [3004, 141], [3061, 108], [3095, 62], [3159, 60]], "atoms_Å": "Co 0.000 0.000 0.000; C -0.977 -1.836 -0.201; C -0.570 -1.636 1.155; C 0.313 -2.542 1.939; C -1.216 -0.470 1.630; C -1.974 0.067 0.559; C -1.851 -0.796 -0.565; H -0.646 -2.641 -0.838; H -0.246 -3.411 2.294; H 0.727 -2.034 2.811; H 1.145 -2.913 1.337; H -1.120 -0.052 2.620; H -2.554 0.976 0.589; H -2.308 -0.652 -1.531; C 1.382 1.381 -2.220; C 1.985 -0.019 -2.131; C 1.716 -0.641 -0.786; C 1.951 -0.021 0.452; C 2.569 1.355 0.586; C 1.479 2.416 0.704; C 0.223 1.982 -0.005; C 0.168 1.494 -1.321; H 1.098 1.602 -3.251; H 2.116 2.141 -1.944; H 1.521 -0.656 -2.888; H 3.060 -0.010 -2.356; H 1.715 -1.728 -0.790; H 2.095 -0.676 1.305; H 3.218 1.382 1.464; H 3.217 1.553 -0.270; H 1.824 3.392 0.338; H 1.230 2.556 1.759; H -0.683 2.440 0.381; H -0.782 1.596 -1.837"}}, {"species": "NH3", "name": "ammonia", "formula": "H3N", "smiles": "N", "spin": "singlet"}, {"species": "Co(NH2)(cod)", "name": "amido(1,5-cyclooctadiene)cobalt", "formula": "C8H14CoN", "spin": "triplet", "⟨S²⟩_in_ωB97M-V": 2.072, "spins_tried": ["singlet", "triplet"], "electronic_energies_of_other_low_spins_over_this_one_kJ_per_mol": {"broken-symmetry singlet (a mixture of spins, with ⟨S²⟩ = 0.62 in ωB97M-V)": {"ωB97M-V": 45.7, "PBE0-D3(BJ)": 44.2, "r²SCAN-D4": 25.6, "ωB97M(2)": -20.9}}, "starts_relaxed": {"by the learned potential": 98, "by DFT, until clearly higher": 2}, "in_PBE0-D3(BJ)": {"bonds_to_the_centre": [{"ligand": "NH2", "count": 1, "distances_Å": {"Co–N": 1.838}, "bond_order": 0.62, "relaxed_force_constant_N_per_m": 289, "ligand's_intrinsic_charge_e": -0.61}, {"ligand": "cod", "count": 1, "binds": "by 4 of its 4 possible donor atoms", "distances_Å": {"Co–C": [2.007, 2.032, 2.274, 2.301]}, "sum_of_those_bonds'_orders": 1.23, "ligand's_intrinsic_charge_e": -0.37}], "angles_degrees": {"N–Co–cod": [145]}, "centre's_charge_e": {"intrinsic": 0.98, "Bader": 0.83}, "centre's_intrinsic_spin_population": 2.13, "dipole_moment_D": 2.17, "highest_filled_level_eV": -5.15, "orbital_gap_eV": 4.27, "zero_point_energy_kJ_per_mol": 542.4, "entropy_at_298_K_J_per_mol_K": 435, "strongest_harmonic_infrared_bands_[cm⁻¹,km/mol]": [[400, 102], [611, 40], [636, 61], [3011, 52], [3067, 65]], "atoms_Å": "Co 0.000 0.000 0.000; N -1.255 -0.218 1.324; H -2.138 0.270 1.385; H -1.176 -0.814 2.135; C 2.687 0.622 -1.136; C 2.966 0.220 0.321; C 1.956 -0.730 0.902; C 1.408 -1.799 0.275; C 1.755 -2.260 -1.113; C 0.831 -1.680 -2.199; C 0.398 -0.259 -1.950; C 1.211 0.764 -1.441; H 3.186 1.573 -1.333; H 3.141 -0.094 -1.823; H 3.975 -0.200 0.410; H 2.964 1.121 0.940; H 1.729 -0.598 1.956; H 0.748 -2.438 0.853; H 1.693 -3.350 -1.148; H 2.793 -2.011 -1.328; H -0.069 -2.296 -2.264; H 1.326 -1.768 -3.175; H -0.488 0.045 -2.505; H 0.868 1.780 -1.626"}}, {"species": "MeCpH", "name": "1-methylcyclopentadiene", "formula": "C6H8", "smiles": "CC1=CC=CC1", "spin": "singlet"}], "notes_on_the_results": {"doubts": ["ωB97M-V's reaction energy is 74 kJ/mol below CCSD(T)'s 245 (both electronic), so the main value is unsure.", "The reaction energy by ωB97M(2) lies 166 kJ/mol outside the range of ωB97M-V, PBE0-D3(BJ) and r²SCAN-D4. Either side may be wrong, as where one determinant describes a species badly.", "The barrier by ωB97M(2) lies 60 kJ/mol outside the range of ωB97M-V, PBE0-D3(BJ) and r²SCAN-D4. Either side may be wrong, as where one determinant describes a species badly.", "The methods disagree on the spin of Co(NH2)(cod): the broken-symmetry singlet (a mixture of spins, with ⟨S²⟩ = 0.62 in ωB97M-V) is lower in ωB97M(2). Every value is for the triplet."]}, "run_times": ["search over shapes, conformers and spins, with the learned potential OrbMol-v2, 4 runs (4 to 34 atoms): 11 to 420 s each on 4 vCPUs (AMD EPYC).", "PBE0-D3(BJ) relaxations and vibrations, in the DFT code (34 atoms): 1,058 s on 16 vCPUs (AMD EPYC).", "single points in four functionals, with PBE0's charges and bond orders, in the DFT code, 2 runs (34 to 38 atoms): 595 to 624 s each on 16 vCPUs (AMD EPYC).", "PBE0-D3(BJ) relaxations and vibrations, in the DFT code, 2 runs (4 to 14 atoms): 7 to 38 s each on 4 vCPUs (AMD EPYC).", "single points in four functionals, with PBE0's charges and bond orders, in the DFT code, 2 runs (4 to 14 atoms): 15 to 54 s each on 4 vCPUs (AMD EPYC).", "PBE0-D3(BJ) relaxations and vibrations, in the DFT code (24 atoms): 1,070 s on 8 vCPUs (AMD EPYC).", "single points in four functionals, with PBE0's charges and bond orders, in the DFT code, 2 runs (24 atoms): 548 to 562 s each on 8 vCPUs (AMD EPYC).", "CCSD(T) in a triple-zeta basis, and MP2 in a quadruple-zeta one, in the DFT code, 3 runs (24 to 38 atoms): 170 to 273 s each on one H200.", "CCSD(T) in a triple-zeta basis, and MP2 in a quadruple-zeta one, in the DFT code (4 atoms): 3 s on 4 vCPUs (AMD EPYC).", "CCSD(T) in a triple-zeta basis, and MP2 in a quadruple-zeta one, in the DFT code (14 atoms): 27 s on 16 vCPUs (AMD EPYC).", "search for the saddle point, with the learned potential OrbMol-v2 (38 atoms): 1,613 s on 4 vCPUs (AMD EPYC).", "PBE0-D3(BJ) saddle search and vibrations, in the DFT code (38 atoms): 2,029 s on 16 vCPUs (AMD EPYC)."]}